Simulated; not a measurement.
{"property": "adsorption energy", "adsorbate": "Cr(CO)6", "adsorbate_name": "hexacarbonylchromium", "adsorbate_formula": "C6CrO6", "surface": "bare CoSi₂(111), ending in a Si–Co–Si trilayer", "series": ["Adsorption of the metal carbonyls on bare CoSi₂(111), ending in a Si–Co–Si trilayer, changing the metal", "Adsorption of Cr(CO)6 on bare silicides and aluminides, changing the compound"], "definition": "The energy of the slab with one adsorbate, less those of the relaxed clean slab and the free adsorbate, so that a negative one means binding. It has no zero-point, thermal or spin–orbit term.", "method": "Plane-wave PAW DFT, with a dipole correction and Gaussian smearing of 0.2 eV, extrapolated to none. r²SCAN+rVV10 relaxed the slabs at a cutoff of 570 eV with a shifted 3×3 mesh. rev-vdW-DF2 and vdW-DF2 each relaxed the lowest structure and its references again, with no search of its own (so a looser form may be lower in it) and with the slab scaled to its own lattice, at 510 eV (570 for vdW-DF2). The free adsorbate is in a box, at Γ with 0.01 eV of smearing, relaxed from a conformer that the learned potential OrbMol chose. The DFT code's cutoffs are the middle of a smooth edge, and its single points have its search for lower electronic states. The slab's runs have no spin, and that with the adsorbate was tested for a magnetic state.", "slab": "The slab was cut from the bulk crystal, with 3 Si–Co–Si trilayers. The lowest is held at the bulk's places. Its cell has 54 Si and 27 Co, and one adsorbate on one side, which is 0.91 per nm².", "search": "The learned potential PET-MAD with D3 and another learned potential proposed poses from 240 starts and 64 further moves. DFT took a few steps in 10 trials, and went on to relax 5. The search was for the whole molecule, and didn't look for its reactions, whose products may lie much lower. Starts were put in contact, so a barrier may lie between the gas and a structure here.", "known_errors": "This sort of face wasn't checked against measurements. On others r²SCAN+rVV10 mostly bound small adsorbates too strongly, with mean errors of 23% for atoms, radicals and CO on bare metals, 31% for other molecules there and 41% on bare conducting compounds. Against the RPA on its own structures, on Cu, Ru, Mo and TiN, r²SCAN+rVV10 bound molecules more strongly by 0.42 eV on average (44%, in 38 cases), and atoms and radicals by 0.45 eV (12%, in 17). rev-vdW-DF2 did so by 21% and 13%. In 70 random cases, two searches that were at least as thorough as this one differed by over 0.05 eV in five (by up to 1.2 eV, or about 50%), and in a sixth only one of them found a minimum with the molecule whole. So a lower structure is missed in a few per cent or more. In 25 cases, 1.3 to 2 times the area moved the energy by 0.02 eV on average (1%), and 0.19 at most. On ten metallic faces two more held layers moved CO's and O's energies by 0.06 eV on average (2%), and by 0.13 at most.", "adsorption_energy_eV": {"r²SCAN+rVV10": -0.39, "rev-vdW-DF2": -0.33, "vdW-DF2": -0.37}, "agreement": "The 3 functionals agree on the sign. They span 0.06 eV, or 15% of r²SCAN+rVV10's value.", "in_r²SCAN+rVV10": {"geometry": {"about": "A bond here is a distance within 0.4 Å of the sum of two covalent radii, or 0.3 Å with H.", "binding": "No atom of it is within bonding distance of the surface, and it has no ordinary hydrogen bond.", "pair_that_comes_nearest_to_a_bond_ang": {"adsorbate O to surface Si": 3.59}, "height_of_its_lowest_O_over_the_outermost_Si_ang": 2.99, "largest_move_in_the_slab_but_for_H_ang": {"Co": 0.01}, "shortest_distance_to_its_periodic_images_ang": 6.85}, "parts_of_the_energy_eV": {"straining_the_slab": 0.0, "straining_the_adsorbate": 0.01, "joining_the_two_in_those_shapes": -0.4}, "rVV10's_term_within_the_whole_eV": -0.33, "bader_charges_e": {"net_on_the_adsorbate's_atoms": -0.06}, "dipole_of_the_free_adsorbate_debye": 0.0, "work_function_clean_and_covered_eV": [5.33, 5.25], "other_relaxed_structures": [{"binding": "1 of its C is bonded to 1 Co and 1 Si of the surface; 1 of its O is bonded to 1 Si of the surface; its Cr is bonded to 1 Si of the surface.", "closest_bonds": ["adsorbate C (which had bonds to 1 Cr and 1 O) to surface Co, 1.85 Å", "adsorbate O (which had bonds to 1 C) to surface Si, 1.76 Å"], "energy_from_the_same_zero_eV": -0.34}, {"binding": "1 of its O is bonded to 1 Si of the surface; 1 of its C is bonded to 1 Co of the surface; its Cr is bonded to 1 Co and 2 Si of the surface. It has rearranged. Within the adsorbate 1 Cr–C bond opened and 1 C–C bond formed.", "energy_from_the_same_zero_eV": -0.34}], "structure": {"about": "In Å, from the slab's nearest atom, with z along the outward normal.", "cell_ang": [[11.259, 0.0, 0.0], [-5.629, 9.75, 0.0], [0.0, 0.0, 29.0]], "adsorbate": ["Cr 1.90 3.22 4.66", "C 1.88 4.80 3.60", "O 1.86 5.77 3.01", "C 0.54 2.43 3.60", "O -0.30 1.94 3.00", "C 1.92 1.67 5.75", "O 1.94 0.74 6.41", "C 0.56 3.97 5.77", "O -0.25 4.42 6.44", "C 3.26 2.45 3.59", "O 4.11 1.98 2.99", "C 3.23 4.01 5.75", "O 4.04 4.48 6.41"], "nearest_atoms_of_the_slab": ["Si 0.00 0.00 0.00", "Si 5.63 3.25 0.00", "Si 3.75 0.00 0.00", "Si 0.00 6.50 0.00", "Si 3.75 6.50 0.00", "Si -1.88 3.25 0.00", "Si 1.88 3.25 0.01", "Co 5.63 1.08 -0.67", "Co -1.87 1.08 -0.67", "Co 1.88 7.58 -0.67"]}}, "as_the_other_functionals_relaxed_it": {"rev-vdW-DF2": {"lattice_longer_by_percent": 0.8, "distance_from_its_O_to_Si_ang": 3.58}, "vdW-DF2": {"lattice_longer_by_percent": 3.1, "distance_from_its_O_to_Si_ang": 3.62}}, "orbital_levels_from_the_vacuum_eV": {"about": "An empty level within 1.2 eV of the vacuum is left out.", "r²SCAN+rVV10": {"free_adsorbate": {"highest_filled": -6.6, "lowest_empty": -2.26}}}, "runs_below": "They are those on the slab with its adsorbate, and any that ran out of memory. The references' had like inputs, and are left out with their warnings. The first steps were stopped after six on purpose, which the DFT code can call a failure.", "run_times": ["relaxations with a learned potential, and not DFT (94 atoms): 50 s on one shared H100.", "search for poses with the learned potential PET-MAD-S 1.6.0 and D3 (94 atoms): 1,046 s on 16 vCPUs (Intel Xeon).", "r²SCAN+rVV10 first steps from several poses in the DFT code, 3 runs (94 atoms): 640 to 3,286 s each on 8 vCPUs (AMD EPYC, Intel Xeon).", "r²SCAN+rVV10 relaxation, 5 runs (94 atoms): 132 to 1,831 s each on 8 vCPUs (AMD EPYC, Intel Xeon).", "r²SCAN+rVV10 single point (94 atoms): 1,005 s on 16 vCPUs (Intel Xeon).", "r²SCAN+rVV10 single point, 3 runs (94 atoms): 260 to 653 s each on 8 vCPUs (AMD EPYC, Intel Xeon).", "rev-vdW-DF2 relaxation (94 atoms): 389 s on 8 vCPUs (AMD EPYC).", "rev-vdW-DF2 single point (94 atoms): 79 s on 8 vCPUs (AMD EPYC).", "vdW-DF2 relaxation (94 atoms): 988 s on 8 vCPUs (AMD EPYC).", "vdW-DF2 single point (94 atoms): 115 s on 8 vCPUs (AMD EPYC)."]}